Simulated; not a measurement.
{"formula": "Na2BaMg(PO4)2", "space_group": "P-3", "property": "Bader charges", "method": {"name": "r²SCAN, with Bader's analysis of the density", "program": "our DFT code", "known_error": "In our tests on over 100 crystals, our DFT code's and VASP's mean charges of an element differed by 0.01 e in the median, and by about 0.3 e at most, in perchlorates, where our DFT code's match a calculation with all the electrons."}, "notes": ["A Bader charge is not an oxidation state: in a salt it's usually smaller, and in an alloy it also counts how the atoms share the space.", "Our own script averages the atoms' charges, and gives any maximum of the density on a bond between two like atoms of a non-metal or metalloid to those atoms.", "The remaining notes are on the crystal's structure and ground state.", "The gap in r²SCAN is typically 20 to 30% too narrow, by our tests."], "values": {"mean_charges_e": {"Na": 0.89, "Ba": 1.65, "Mg": 1.79, "P": 3.87, "O": -1.62}, "mean_basin_volumes_Å3": {"Na": 8.2, "Ba": 22.4, "Mg": 4.6, "P": 2.8, "O": 15.1}}, "structure": {"cell": {"a": 5.299, "c": 6.966}, "sites": [["Na", "2d", "1/3", "2/3", 0.3203], ["Ba", "1a", 0, 0, 0], ["Mg", "1b", 0, 0, 0.5], ["P", "2d", "1/3", "2/3", 0.7563], ["O", "2d", "1/3", "2/3", 0.9754], ["O", "6g", 0.1282, 0.3565, 0.678]], "relaxed_in": "r²SCAN", "starting_structure": "a measured one from the Crystallography Open Database"}, "ground_state": {"method": "r²SCAN", "program": "our DFT code", "energy_above_hull_meV_per_atom": 0, "magnetic_order": "none"}, "run_times": {"this_property": ["Our DFT code, r²SCAN single point with Bader charges (14 atoms, 294 k-points): 19 s on 4 vCPUs (AMD EPYC)."]}}